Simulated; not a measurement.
{"formula": "CaMgPuN3", "space_group": "P2_1/m", "property": "relaxed structure and formation energy", "method": {"name": "r²SCAN", "program": "dft", "known_error": "On compounds of Pa to Cm in our tests, with or without rVV10, it missed over 50 measured formation enthalpies by 0.07 to 0.08 eV per atom and 147 volumes by 2.2% on average."}, "notes": ["A learned potential took the relaxation's first steps, and DFT finished it. No distortion of lower symmetry was looked for, except any that an order of spins or orbitals brings, so the crystal may be unstable against one.", "The values with spin–orbit coupling rest on a further run, with no atom moved and the spins started along c. All the others leave it out. With Pa to Cm we haven't tested the coupling's effect on the formation energy against measurement, and it can differ much between functionals and between programs.", "The hull is built from a list of measured and predicted phases of these elements, in the same method. Most of those were relaxed by a learned potential and then loosely by DFT, which in a few left the potential's cell as it was.", "In our tests the cohesive energies of Th to Cm missed by up to 1 eV per atom.", "The density takes Pu's mass number as 244.", "The states at the Fermi level are averaged over about 0.1 eV.", "A label such as N1 counts that element's sites, in the structure's order.", "Our list of phases has no other structure of this formula, so none was compared.", "A partly filled 5f shell has several states in r²SCAN, and a calculation can end in one that is up to 0.1 eV per atom above the lowest, with another gap and another ranking of the magnetic orders. In our tests, r²SCAN's volumes for metals with moments on plutonium ran from 6% too small to 10% too large.", "The moments on plutonium are the spins alone, without the orbital moment, which opposes the spin and is usually as large or larger. The real moments on plutonium, and their order, may be quite different, and in many such metals they vanish.", "Plutonium has no stable isotope, so this crystal is radioactive.", "r²SCAN can give a metal moments that are too large, or that the real one lacks, and can choose the wrong order."], "caution": "Some of these results are doubtful; see the notes after them.", "values": {"formation_energy_eV_per_atom": -1.186, "energy_above_hull_meV_per_atom": 60, "cohesive_energy_eV_per_atom": 4.75, "band_gap_eV": 0.0, "states_at_fermi_level_per_eV_per_atom": 0.17, "unenhanced_sommerfeld_coefficient_mJ_per_K2_per_mol_of_atoms": 0.41, "density_g_per_cm3": 7.27, "volume_Å3_per_atom": 13.34, "magnetic_order": "ferromagnetic", "kind_of_order_is_decided_in_this_method": true, "net_moment_μB_per_formula_unit": 3.0, "formation_energy_with_spin_orbit_eV_per_atom": -1.237, "band_gap_with_spin_orbit_eV": 0.0, "states_at_fermi_level_with_spin_orbit_per_eV_per_atom": 0.17, "dimensions_of_bonding": 3, "is_polar": false, "nearest_neighbours_Å": {"Pu–N": 2.14, "Mg–N": 2.28, "Ca–N": 2.37}, "neighbours": {"Ca": "6 N at 2.37 to 2.59 Å [CaN₆ octahedron, angles 83 to 97°]", "Mg": "6 N (3 at 2.28, 1 at 2.40 and 2 at 2.49 Å) [MgN₆ octahedron, angles 87 to 97°]", "Pu": "6 N at 2.14 to 2.36 Å, 3 Mg (2 at 3.17 and 1 at 3.29 Å), 5 Ca (2 at 3.37, 2 at 3.40 and 1 at 3.55 Å) and 4 Pu (2 at 3.42 and 2 at 3.55 Å) [PuN₆ octahedron, angles 80 to 98°]", "N1": "1 Pu at 2.14 Å, 3 Mg (2 at 2.28 and 1 at 2.40 Å) and 2 Ca at 2.43 Å", "N2": "2 Pu at 2.26 Å, 3 Mg (1 at 2.28 and 2 at 2.49 Å) and 1 Ca at 2.37 Å", "N3": "3 Pu (1 at 2.30 and 2 at 2.36 Å) and 3 Ca (1 at 2.51 and 2 at 2.59 Å)"}, "shortest_distances_of_other_pairs_Å": {"Ca–Mg": 3.23, "Mg–Mg": 3.3, "Ca–Ca": 3.42}, "lowest_mixture_of_other_formulas": [{"formula": "Mg3PuN4", "space_group": "I4/mmm", "share_of_atoms": 0.444, "formation_energy_eV_per_atom": -1.084, "structure_is_by_analogy": true}, {"formula": "CaPuN2", "space_group": "R-3m", "share_of_atoms": 0.333, "formation_energy_eV_per_atom": -1.448, "structure_is_from": "Alexandria"}, {"formula": "Ca3PuN4", "space_group": "I4/mmm", "share_of_atoms": 0.222, "formation_energy_eV_per_atom": -1.268, "structure_is_by_analogy": true}], "energy_above_that_mixture_meV_per_atom": 60}, "structure": {"cell": {"a": 5.838, "b": 3.418, "c": 8.026, "beta": 91.72}, "sites": [["Ca", "2e", 0.0816, 0.25, 0.1766], ["Mg", "2e", 0.7583, 0.25, 0.4968], ["Pu", "2e", 0.415, 0.25, 0.8141], ["N", "2e", 0.1072, 0.25, 0.6617], ["N", "2e", 0.4339, 0.25, 0.3305], ["N", "2e", 0.7113, 0.25, 0.0088]], "relaxed_in": "r²SCAN", "before_relaxation": {"source": "a calculated one from the Alexandria database", "space_group": "P2_1/m", "cell": {"a": 5.854, "b": 3.436, "c": 8.024, "beta": 91.62}, "sites": [["Ca", "2e", 0.0815, 0.25, 0.1764], ["Mg", "2e", 0.7582, 0.25, 0.4963], ["Pu", "2e", 0.4166, 0.25, 0.8155], ["N", "2e", 0.1085, 0.25, 0.6627], ["N", "2e", 0.437, 0.25, 0.3279], ["N", "2e", 0.7079, 0.25, 0.009]]}}, "notes_on_the_results": {"notes": ["Through its 6 N, Ca shares edges with 4 Ca, 3 Mg and 5 Pu, and corners with 3 Mg and 3 Pu. Through its 6 N, Mg shares edges with 3 Ca, 6 Mg and 3 Pu, and corners with 3 Ca and 3 Pu. Through its 6 N, Pu shares edges with 5 Ca, 3 Mg and 4 Pu, and corners with 3 Ca and 3 Mg.", "The formation energy is relative to fcc Ca, hcp Mg, distorted δ-Pu (not its usual form, antiferromagnetic in r²SCAN, unlike the real metal) and N₂ molecules.", "It has no gap, as the valence and conduction bands overlap, by at least 0.40 eV. DFT can miss strong correlation in the 5f bands of plutonium, so the real states at the Fermi level may be quite different.", "With spin–orbit coupling it has no gap, as the valence and conduction bands, of both spins together, overlap by at least 0.38 eV. Without it there is none, as they overlap by at least 0.40 eV. The two overlaps come from different k-points, so a change in them needn't all be the coupling's.", "Its bands, in r²SCAN, touch or overlap only slightly, and that functional can close a real gap."]}, "run_times": {"relaxation_and_ground_state": ["The learned potential PET-OMat, first guess at the structure, which DFT may not use (12 atoms): 10 s on 4 vCPUs (AMD EPYC).", "r²SCAN single point (12 atoms, 60 k-points, spin-polarised): 61 s on 4 vCPUs (Intel Xeon).", "r²SCAN single point, 26 runs (spin-polarised): from 13 s (12 atoms, 216 k-points, light settings) to 8.8 min (48 atoms, 80 k-points) on 16 vCPUs, summing to 30 min.", "r²SCAN single point (48 atoms, 60 k-points, spin-polarised, light settings): 8.7 min on 32 vCPUs (Intel Xeon).", "r²SCAN relaxation, 3 runs (spin-polarised): from 4.4 min (12 atoms, 240 k-points, 11 steps) to 28 min (48 atoms, 36 k-points, 18 steps) on 16 vCPUs (Intel Xeon), summing to 44 min.", "r²SCAN single point with band energies, 4 runs (12 atoms, 576 k-points, spin-polarised): from 49 s to 1.7 min (both of those: bands at 35 k-points) on 16 vCPUs (Intel Xeon), summing to 5.1 min.", "r²SCAN single point with density of states (12 atoms, 120 k-points, 960-point k-mesh for the density of states, spin-polarised): 30 s on 16 vCPUs (Intel Xeon).", "r²SCAN+SOC single point with density of states (12 atoms, 120 k-points, 960-point k-mesh for the density of states): 3.9 min on 16 vCPUs (Intel Xeon).", "r²SCAN+SOC single point with band energies (12 atoms, 120 k-points, bands at 20 k-points): 1.8 min on 16 vCPUs (Intel Xeon).", "Together these used 27 vCPU-hours."]}}